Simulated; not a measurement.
{"formula": "Rh2ZnGa", "space_group": "P4/mmm", "property": "orbital make-up of the electronic states", "method": {"name": "r²SCAN, with Löwdin's projections of the states", "program": "our DFT code", "known_error": "In our tests on 61 crystals, our DFT code and VASP agreed within 0.05 eV on a centre and 1 point on a share nine times in ten, but another choice of orbitals often changes a share by 10 to 60% of itself, and typically moves a centre by 0.1 eV, or by 0.3 for an early metal's d and 0.7 for a metal's p."}, "notes": ["Our DFT code projects the states on free atoms' orbitals, made orthogonal by Löwdin's method, and our own script averages over energy, so counts and shares are approximate.", "A shell's centre is the mean energy of the middle 80% of its filled states, over all its element's atoms, and its marks are the means around their 10% and 90% points. Its count includes its share of the bonds, so a formally empty shell has one too.", "In our tests against measurement (in arXiv:1505.05245 and arXiv:2007.11150), r²SCAN put the d states of Zn and Cd 1.6 to 3.2 eV too high.", "Energies are from the Fermi level, and states are counted down to −12 eV, or −17 for Zn 3d, Ga 4s and Ga 4p. A shell may have gaps between its marks, so its centre is a mean and needn't be a level. Weight in a distant band can pull a mark far out, and the centre too.", "Densities of states are of both spins, and are converged to about 5%, except beside narrow peaks and in dips. Those at the Fermi level are averaged over about 0.1 eV, so beside a steep edge they take in its tail.", "The rest of the states lies in shells that aren't named, such as most elements' outer s, or in no orbital, as between the atoms. Most metals' empty p shells aren't projected on, so their neighbours' counts and shares take in part of that weight."], "values": {"filled_shells": {"Rh 4d": {"electrons_per_atom": 8.6, "centre_eV": -2.38, "lower_mark_eV": -5.0, "upper_mark_eV": -0.8}, "Zn 3d": {"electrons_per_atom": 10.0, "centre_eV": -7.0, "lower_mark_eV": -7.3, "upper_mark_eV": -6.0}, "Ga 4s": {"electrons_per_atom": 1.1, "centre_eV": -7.47, "lower_mark_eV": -9.4, "upper_mark_eV": -3.6}, "Ga 4p": {"electrons_per_atom": 2.2, "centre_eV": -4.14, "lower_mark_eV": -7.4, "upper_mark_eV": -1.3}}, "states_at_the_fermi_level_per_eV_per_atom": 0.27, "mean_states_per_eV_per_atom_in_ranges_from_the_fermi_level": {"−1.5 to 0 eV": 0.97, "−0.3 to 0 eV": 0.32, "0 to 0.3 eV": 0.25, "0 to 1.5 eV": 0.28}, "shares_at_the_fermi_level_percent": {"Rh 4d": 75, "Ga 4p": 11, "Ga 4s": 2, "Zn 3d": 1, "the rest": 10}, "states_at_the_fermi_level_per_eV_per_atom_of_its_element": {"Rh 4d": 0.41, "Zn 3d": 0.014, "Ga 4s": 0.025, "Ga 4p": 0.12}}, "structure": {"cell": {"a": 4.227, "c": 2.988}, "sites": [["Rh", "2e", 0, 0.5, 0.5], ["Zn", "1a", 0, 0, 0], ["Ga", "1c", 0.5, 0.5, 0]], "relaxed_in": "r²SCAN", "starting_structure": "a calculated one from the Open Quantum Materials Database"}, "ground_state": {"method": "r²SCAN", "program": "our DFT code", "energy_above_hull_meV_per_atom": 12, "magnetic_order": "none"}, "notes_on_the_results": {"notes": ["Within 1.5 eV of the Fermi level the density of states, per eV and atom and averaged over about 0.1 eV, is highest (1.52) at −1.30 eV. It stays above half of that from −2.53 to −0.63 eV, which reaches beyond those 1.5 eV. Within 1.5 eV of the Fermi level it is lowest (0.14) at +0.55 eV.", "The remaining notes are on the crystal's structure and ground state.", "The crystal lies 12 meV per atom above another structure of this formula, one from the Materials Project in space group Fm-3m."]}, "run_times": {"this_property": ["Our DFT code, r²SCAN single point with density of states (4 atoms, 972 k-points, 5,632-point k-mesh for the density of states): 43 s on 4 vCPUs (Intel Xeon)."]}}